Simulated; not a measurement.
{"material": "amorphous Hf₀.₈Mg₀.₂O₁.₈ on GaN", "family": "amorphous insulators on GaN and silicon carbide", "design": {"channel": "GaN", "host": "Hf", "guest": "Mg", "share": 0.2, "nitrogen": 0}, "what": "one periodic stack of amorphous Hf₀.₈Mg₀.₂O₁.₈ and GaN(0001), with two interfaces", "formula": "Ga120Hf32Mg8H18N120O81", "method": "Quenched from the melt with the learned potential PET-MAD, and partly relaxed in r²SCAN with the channel's inner planes held. The barriers use this stack's line-up, HSE06 edges for the channel, and dielectric-dependent PBE0 edges for the vibrating glass. The channel is two mirrored halves, whose backs are capped with hydrogen and face each other across a gap.", "check_against_measurements": {"summary": "Barriers for holes were compared with 18 photoemission values from three groups, mostly of simple oxides on GaN. A change of insulator within one group's values was 0.63 eV off, against 1.03 eV for predicting no change, but among the metal oxides alone it was hardly better than predicting no change. Barriers for electrons failed the same check (1.6 eV off, no better than no change), and oxynitrides, the interface's own dipole and the other properties are unchecked.", "properties": {"barrier for holes": {"bar": "missed, with an error in a change of 0.63 eV, where 0.5 was allowed and predicting no change gives 1.03", "least_change_taken_as_resolved": "0.65 eV"}}, "failed": {"barrier for electrons": "an error in a change of 1.63 eV, against a bar of 0.50 and 1.60 for predicting no change"}}, "caveats": ["The hybrid's gaps of these glasses can miss those of real films by about 2 eV either way. Silica's is 9.9 eV against a measured 8.9 (Afanas'ev and Stesmans, 2000), and MgO's barriers on GaN are 2.3 eV for holes and 0.1 for electrons, against a measured 1.2 and 2.8 (Supardan and colleagues, 2019)."], "caution": "Some of these results are doubtful; see the notes after them.", "against_photoemission": "This very pair wasn't compared. In the check's HfO₂ on GaN, the barrier for holes is 0.31 eV above the median of 2 series of measurements (whose values span 1.3 eV). This design may miss by another amount.", "quench_ps": 13.8, "barriers_ev": {"electrons": 2.347, "holes": 0.687}, "r2scan_gap_at_one_k_point_ev": 1.87, "largest_force_left_ev_angstrom": 0.349, "structure_from_learned_potential": {"lattice_angstrom": [[9.567, 5.524, 0.0], [-9.567, 5.524, 0.0], [0.0, 0.0, 46.684]], "sites_fractional": [["Ga", 0.9971, 0.4958, 0.6013], ["Ga", 0.1679, 0.8321, 0.6005], ["Ga", 0.9967, 0.995, 0.6004], ["Ga", 0.1624, 0.3311, 0.6009], ["Ga", 0.3292, 0.6585, 0.6018], ["Ga", 0.3273, 0.1619, 0.6034], ["Ga", 0.4976, 0.4948, 0.6002], ["Ga", 0.664, 0.825, 0.6009], ["Ga", 0.496, 0.9948, 0.5996], ["Ga", 0.662, 0.3276, 0.6001], ["Ga", 0.8316, 0.6642, 0.6], ["Ga", 0.8268, 0.1626, 0.6001], ["N", 0.1646, 0.662, 0.5877], ["N", 0.3311, 0.9983, 0.5869], ["N", 0.1627, 0.1641, 0.5879], ["N", 0.329, 0.4948, 0.5871], ["N", 0.4965, 0.8253, 0.5878], ["N", 0.495, 0.3269, 0.5876], ["N", 0.6657, 0.6622, 0.5865], ["N", 0.8292, 0.9955, 0.5875], ["N", 0.6621, 0.1613, 0.5863], ["N", 0.8309, 0.4964, 0.5877], ["N", 0.0005, 0.8313, 0.587], ["N", 0.9945, 0.3297, 0.5872], ["Ga", 0.1667, 0.666, 0.5456], ["Ga", 0.333, 0.0003, 0.5454], ["Ga", 0.1669, 0.1666, 0.5458], ["Ga", 0.3327, 0.4996, 0.5454], ["Ga", 0.4995, 0.8319, 0.5456], ["Ga", 0.4989, 0.332, 0.5457], ["Ga", 0.6665, 0.6662, 0.545], ["Ga", 0.8328, 0.9994, 0.5454], ["Ga", 0.6662, 0.166, 0.5449], ["Ga", 0.8332, 0.4994, 0.5455], ["Ga", 0.0005, 0.8334, 0.5452], ["Ga", 0.9994, 0.3332, 0.5454], ["N", 0.0, 0.5, 0.5317], ["N", 0.1667, 0.8333, 0.5317], ["N", 0.0, 0.0, 0.5317], ["N", 0.1667, 0.3333, 0.5317], ["N", 0.3333, 0.6667, 0.5317], ["N", 0.3333, 0.1667, 0.5317], ["N", 0.5, 0.5, 0.5317], ["N", 0.6667, 0.8333, 0.5317], ["N", 0.5, 0.0, 0.5317], ["N", 0.6667, 0.3333, 0.5317], ["N", 0.8333, 0.6667, 0.5317], ["N", 0.8333, 0.1667, 0.5317], ["Ga", 0.0, 0.5, 0.4897], ["Ga", 0.1667, 0.8333, 0.4897], ["Ga", 0.0, 0.0, 0.4897], ["Ga", 0.1667, 0.3333, 0.4897], ["Ga", 0.3333, 0.6667, 0.4897], ["Ga", 0.3333, 0.1667, 0.4897], ["Ga", 0.5, 0.5, 0.4897], ["Ga", 0.6667, 0.8333, 0.4897], ["Ga", 0.5, 0.0, 0.4897], ["Ga", 0.6667, 0.3333, 0.4897], ["Ga", 0.8333, 0.6667, 0.4897], ["Ga", 0.8333, 0.1667, 0.4897], ["N", 0.1667, 0.6667, 0.476], ["N", 0.3333, 1.0, 0.476], ["N", 0.1667, 0.1667, 0.476], ["N", 0.3333, 0.5, 0.476], ["N", 0.5, 0.8333, 0.476], ["N", 0.5, 0.3333, 0.476], ["N", 0.6667, 0.6667, 0.476], ["N", 0.8333, 1.0, 0.476], ["N", 0.6667, 0.1667, 0.476], ["N", 0.8333, 0.5, 0.476], ["N", 0.0, 0.8333, 0.476], ["N", 1.0, 0.3333, 0.476], ["Ga", 0.1667, 0.6667, 0.4341], ["Ga", 0.3333, 1.0, 0.4341], ["Ga", 0.1667, 0.1667, 0.4341], ["Ga", 0.3333, 0.5, 0.4341], ["Ga", 0.5, 0.8333, 0.4341], ["Ga", 0.5, 0.3333, 0.4341], ["Ga", 0.6667, 0.6667, 0.4341], ["Ga", 0.8333, 1.0, 0.4341], ["Ga", 0.6667, 0.1667, 0.4341], ["Ga", 0.8333, 0.5, 0.4341], ["Ga", 0.0, 0.8333, 0.4341], ["Ga", 1.0, 0.3333, 0.4341], ["N", 0.0, 0.5, 0.4204], ["N", 0.1667, 0.8333, 0.4204], ["N", 0.0, 0.0, 0.4204], ["N", 0.1667, 0.3333, 0.4204], ["N", 0.3333, 0.6667, 0.4204], ["N", 0.3333, 0.1667, 0.4204], ["N", 0.5, 0.5, 0.4204], ["N", 0.6667, 0.8333, 0.4204], ["N", 0.5, 0.0, 0.4204], ["N", 0.6667, 0.3333, 0.4204], ["N", 0.8333, 0.6667, 0.4204], ["N", 0.8333, 0.1667, 0.4204], ["Ga", 0.0, 0.5, 0.3785], ["Ga", 0.1667, 0.8333, 0.3785], ["Ga", 0.0, 0.0, 0.3785], ["Ga", 0.1667, 0.3333, 0.3785], ["Ga", 0.3333, 0.6667, 0.3785], ["Ga", 0.3333, 0.1667, 0.3785], ["Ga", 0.5, 0.5, 0.3785], ["Ga", 0.6667, 0.8333, 0.3785], ["Ga", 0.5, 0.0, 0.3785], ["Ga", 0.6667, 0.3333, 0.3785], ["Ga", 0.8333, 0.6667, 0.3785], ["Ga", 0.8333, 0.1667, 0.3785], ["N", 0.1667, 0.6667, 0.3648], ["N", 0.3333, 1.0, 0.3648], ["N", 0.1667, 0.1667, 0.3648], ["N", 0.3333, 0.5, 0.3648], ["N", 0.5, 0.8333, 0.3648], ["N", 0.5, 0.3333, 0.3648], ["N", 0.6667, 0.6667, 0.3648], ["N", 0.8333, 1.0, 0.3648], ["N", 0.6667, 0.1667, 0.3648], ["N", 0.8333, 0.5, 0.3648], ["N", 0.0, 0.8333, 0.3648], ["N", 1.0, 0.3333, 0.3648], ["H", 0.3333, 1.0, 0.3429], ["H", 0.1667, 0.1667, 0.3429], ["H", 0.3333, 0.5, 0.3429], ["H", 0.5, 0.8333, 0.3429], ["H", 0.6667, 0.6667, 0.3429], ["H", 0.6667, 0.1667, 0.3429], ["H", 0.8333, 0.5, 0.3429], ["H", 0.0, 0.8333, 0.3429], ["H", 1.0, 0.3333, 0.3429], ["Ga", 0.9951, 0.4979, 0.0073], ["Ga", 0.1663, 0.8367, 0.0072], ["Ga", 0.998, 0.0014, 0.9989], ["Ga", 0.1679, 0.3354, 0.9986], ["Ga", 0.3336, 0.6688, 0.9996], ["Ga", 0.329, 0.1663, 1.0], ["Ga", 0.4984, 0.5044, 0.9997], ["Ga", 0.6649, 0.8373, 0.9991], ["Ga", 0.5025, 0.0035, 0.9993], ["Ga", 0.6599, 0.3326, 0.9983], ["Ga", 0.8289, 0.6668, 0.9991], ["Ga", 0.8328, 0.1665, 0.001], ["N", 0.164, 0.6668, 0.0136], ["N", 0.3348, 0.0004, 0.0144], ["N", 0.1638, 0.167, 0.0137], ["N", 0.3305, 0.5012, 0.0136], ["N", 0.4976, 0.836, 0.0139], ["N", 0.4961, 0.3355, 0.0134], ["N", 0.6658, 0.6711, 0.0136], ["N", 0.832, 0.9991, 0.0141], ["N", 0.6677, 0.1718, 0.0137], ["N", 0.8282, 0.4983, 0.0136], ["N", 0.9972, 0.8332, 0.0132], ["N", 0.0006, 0.3343, 0.0141], ["Ga", 0.1683, 0.6668, 0.0571], ["Ga", 0.336, 0.0022, 0.0565], ["Ga", 0.1664, 0.1667, 0.0552], ["Ga", 0.3332, 0.4995, 0.0553], ["Ga", 0.5006, 0.8343, 0.0554], ["Ga", 0.4996, 0.334, 0.0552], ["Ga", 0.6659, 0.6676, 0.0553], ["Ga", 0.8327, 0.999, 0.0555], ["Ga", 0.6669, 0.1677, 0.0553], ["Ga", 0.8303, 0.4993, 0.0561], ["Ga", 0.9975, 0.8336, 0.056], ["Ga", 0.0004, 0.3313, 0.0564], ["N", 0.0, 0.5, 0.0693], ["N", 0.1667, 0.8333, 0.0693], ["N", 0.0, 0.0, 0.0693], ["N", 0.1667, 0.3333, 0.0693], ["N", 0.3333, 0.6667, 0.0693], ["N", 0.3333, 0.1667, 0.0693], ["N", 0.5, 0.5, 0.0693], ["N", 0.6667, 0.8333, 0.0693], ["N", 0.5, 0.0, 0.0693], ["N", 0.6667, 0.3333, 0.0693], ["N", 0.8333, 0.6667, 0.0693], ["N", 0.8333, 0.1667, 0.0693], ["Ga", 0.0, 0.5, 0.1113], ["Ga", 0.1667, 0.8333, 0.1113], ["Ga", 0.0, 0.0, 0.1113], ["Ga", 0.1667, 0.3333, 0.1113], ["Ga", 0.3333, 0.6667, 0.1113], ["Ga", 0.3333, 0.1667, 0.1113], ["Ga", 0.5, 0.5, 0.1113], ["Ga", 0.6667, 0.8333, 0.1113], ["Ga", 0.5, 0.0, 0.1113], ["Ga", 0.6667, 0.3333, 0.1113], ["Ga", 0.8333, 0.6667, 0.1113], ["Ga", 0.8333, 0.1667, 0.1113], ["N", 0.1667, 0.6667, 0.125], ["N", 0.3333, 1.0, 0.125], ["N", 0.1667, 0.1667, 0.125], ["N", 0.3333, 0.5, 0.125], ["N", 0.5, 0.8333, 0.125], ["N", 0.5, 0.3333, 0.125], ["N", 0.6667, 0.6667, 0.125], ["N", 0.8333, 1.0, 0.125], ["N", 0.6667, 0.1667, 0.125], ["N", 0.8333, 0.5, 0.125], ["N", 0.0, 0.8333, 0.125], ["N", 1.0, 0.3333, 0.125], ["Ga", 0.1667, 0.6667, 0.1669], ["Ga", 0.3333, 1.0, 0.1669], ["Ga", 0.1667, 0.1667, 0.1669], ["Ga", 0.3333, 0.5, 0.1669], ["Ga", 0.5, 0.8333, 0.1669], ["Ga", 0.5, 0.3333, 0.1669], ["Ga", 0.6667, 0.6667, 0.1669], ["Ga", 0.8333, 1.0, 0.1669], ["Ga", 0.6667, 0.1667, 0.1669], ["Ga", 0.8333, 0.5, 0.1669], ["Ga", 0.0, 0.8333, 0.1669], ["Ga", 1.0, 0.3333, 0.1669], ["N", 0.0, 0.5, 0.1806], ["N", 0.1667, 0.8333, 0.1806], ["N", 0.0, 0.0, 0.1806], ["N", 0.1667, 0.3333, 0.1806], ["N", 0.3333, 0.6667, 0.1806], ["N", 0.3333, 0.1667, 0.1806], ["N", 0.5, 0.5, 0.1806], ["N", 0.6667, 0.8333, 0.1806], ["N", 0.5, 0.0, 0.1806], ["N", 0.6667, 0.3333, 0.1806], ["N", 0.8333, 0.6667, 0.1806], ["N", 0.8333, 0.1667, 0.1806], ["Ga", 0.0, 0.5, 0.2225], ["Ga", 0.1667, 0.8333, 0.2225], ["Ga", 0.0, 0.0, 0.2225], ["Ga", 0.1667, 0.3333, 0.2225], ["Ga", 0.3333, 0.6667, 0.2225], ["Ga", 0.3333, 0.1667, 0.2225], ["Ga", 0.5, 0.5, 0.2225], ["Ga", 0.6667, 0.8333, 0.2225], ["Ga", 0.5, 0.0, 0.2225], ["Ga", 0.6667, 0.3333, 0.2225], ["Ga", 0.8333, 0.6667, 0.2225], ["Ga", 0.8333, 0.1667, 0.2225], ["N", 0.1667, 0.6667, 0.2362], ["N", 0.3333, 1.0, 0.2362], ["N", 0.1667, 0.1667, 0.2362], ["N", 0.3333, 0.5, 0.2362], ["N", 0.5, 0.8333, 0.2362], ["N", 0.5, 0.3333, 0.2362], ["N", 0.6667, 0.6667, 0.2362], ["N", 0.8333, 1.0, 0.2362], ["N", 0.6667, 0.1667, 0.2362], ["N", 0.8333, 0.5, 0.2362], ["N", 0.0, 0.8333, 0.2362], ["N", 1.0, 0.3333, 0.2362], ["H", 0.3333, 1.0, 0.2581], ["H", 0.1667, 0.1667, 0.2581], ["H", 0.3333, 0.5, 0.2581], ["H", 0.5, 0.8333, 0.2581], ["H", 0.6667, 0.6667, 0.2581], ["H", 0.6667, 0.1667, 0.2581], ["H", 0.8333, 0.5, 0.2581], ["H", 0.0, 0.8333, 0.2581], ["H", 1.0, 0.3333, 0.2581], ["Hf", 0.4578, 0.9601, 0.8827], ["Mg", 0.8576, 0.8169, 0.779], ["O", 0.2414, 0.1307, 0.7934], ["O", 0.4957, 0.8057, 0.6812], ["Hf", 0.686, 0.0347, 0.9353], ["Hf", 0.9856, 0.1561, 0.6618], ["O", 0.0045, 0.4838, 0.8712], ["O", 0.8917, 1.0, 0.8025], ["O", 0.3023, 0.9393, 0.8113], ["Hf", 0.7828, 0.3079, 0.6701], ["O", 0.4869, 0.1005, 0.8532], ["Hf", 0.4717, 0.174, 0.9353], ["O", 0.1551, 0.0235, 0.8538], ["O", 0.9924, 0.0016, 0.9599], ["O", 0.9827, 0.9926, 0.6408], ["O", 0.1175, 0.7621, 0.7487], ["O", 0.1391, 0.4916, 0.7153], ["O", 0.3343, 0.6748, 0.9609], ["Hf", 0.2193, 0.5717, 0.8721], ["O", 0.3611, 0.5877, 0.7551], ["Hf", 0.6847, 0.4764, 0.7145], ["O", 0.1121, 0.3046, 0.8056], ["O", 0.1505, 0.3259, 0.9599], ["O", 0.7264, 0.4396, 0.8432], ["O", 0.1566, 0.1445, 0.9072], ["O", 0.0025, 0.8384, 0.6847], ["O", 0.2442, 0.2877, 0.752], ["O", 0.9745, 0.193, 0.7447], ["O", 0.3868, 0.3152, 0.8523], ["Hf", 0.8787, 0.5622, 0.8709], ["O", 0.6702, 0.8152, 0.641], ["O", 0.7056, 0.1227, 0.7414], ["O", 0.996, 0.4992, 0.6423], ["O", 0.2851, 0.6087, 0.8324], ["Hf", 0.2315, 0.676, 0.7408], ["O", 0.7932, 0.4301, 0.741], ["O", 0.276, 0.7703, 0.881], ["O", 0.4703, 0.3418, 0.9153], ["O", 0.5544, 0.8591, 0.9087], ["Mg", 0.4837, 0.1694, 0.6608], ["O", 0.7924, 0.8853, 0.8549], ["O", 0.0769, 0.4701, 0.7672], ["Hf", 0.1537, 0.8965, 0.7798], ["O", 0.034, 0.9641, 0.7599], ["O", 0.8672, 0.1248, 0.9089], ["Hf", 0.1378, 0.9633, 0.8917], ["O", 0.6909, 0.6337, 0.7974], ["O", 0.5975, 0.118, 0.9095], ["O", 0.9683, 0.3059, 0.6851], ["O", 0.6679, 0.6456, 0.6898], ["Mg", 0.7911, 0.0029, 0.7308], ["Hf", 0.2378, 0.4988, 0.7929], ["Hf", 0.5598, 0.654, 0.7684], ["O", 0.3136, 0.4685, 0.6872], ["O", 0.6411, 0.8532, 0.9599], ["Hf", 0.1524, 0.4945, 0.6699], ["O", 0.147, 0.3566, 0.8793], ["O", 0.1751, 0.8203, 0.6403], ["O", 0.9722, 0.7739, 0.8764], ["O", 0.499, 0.5109, 0.6383], ["Hf", 0.3226, 0.3451, 0.8882], ["O", 0.4032, 0.8641, 0.7311], ["O", 0.6299, 0.3387, 0.9592], ["Hf", 0.6222, 0.7602, 0.877], ["O", 0.5514, 0.4711, 0.746], ["O", 0.3743, 0.5661, 0.8989], ["Mg", 0.3352, 0.1249, 0.8311], ["O", 0.3252, 0.0133, 0.906], ["O", 0.1256, 0.1668, 0.6914], ["O", 0.2729, 0.7122, 0.7847], ["O", 0.4914, 0.9823, 0.6389], ["O", 0.5864, 0.2999, 0.6953], ["O", 0.7841, 0.1561, 0.8466], ["Hf", 0.6609, 0.2251, 0.8255], ["Hf", 0.8721, 0.3215, 0.7574], ["O", 0.7855, 0.4955, 0.906], ["Hf", 0.0241, 0.1619, 0.9377], ["Hf", 0.5672, 0.4771, 0.8251], ["Hf", 0.4809, 0.679, 0.9373], ["O", 0.416, 0.4627, 0.7966], ["O", 0.8157, 0.1554, 0.6406], ["Hf", 0.0705, 0.1443, 0.7799], ["O", 0.6606, 0.3046, 0.6391], ["O", 0.8049, 0.2999, 0.7956], ["Hf", 0.347, 0.8445, 0.6672], ["O", 0.6529, 0.6785, 0.9134], ["O", 0.3174, 0.6422, 0.6427], ["Mg", 0.6555, 0.9756, 0.6612], ["O", 0.5114, 0.5397, 0.9605], ["O", 0.9941, 0.8029, 0.8056], ["O", 0.5634, 0.5899, 0.8568], ["O", 0.171, 0.6833, 0.6859], ["Hf", 0.8229, 0.8175, 0.6682], ["O", 0.4332, 0.1467, 0.748], ["O", 0.355, 0.0089, 0.6876], ["Hf", 0.4051, 0.8347, 0.8138], ["Hf", 0.7226, 0.9743, 0.8234], ["Mg", 0.1827, 0.0273, 0.6726], ["Hf", 0.4873, 0.6203, 0.6686], ["Hf", 0.0013, 0.6765, 0.6648], ["O", 0.8471, 0.1581, 0.9621], ["Hf", 0.5169, 0.0652, 0.7225], ["O", 0.8556, 0.6887, 0.6394], ["O", 0.5328, 0.0438, 0.9607], ["O", 0.8497, 0.5086, 0.6862], ["Mg", 0.9389, 0.2571, 0.8742], ["O", 0.5333, 0.8639, 0.8529], ["O", 0.1291, 0.3302, 0.6402], ["Hf", 0.6677, 0.521, 0.9347], ["O", 0.5867, 0.0322, 0.8066], ["O", 0.5621, 0.7925, 0.7998], ["O", 0.647, 0.1184, 0.6854], ["O", 0.3157, 0.1444, 0.642], ["Hf", 0.1525, 0.3172, 0.7193], ["O", 0.8147, 0.6387, 0.9614], ["O", 0.8226, 0.9859, 0.6871], ["O", 0.7217, 0.8143, 0.7496], ["Hf", 0.415, 0.2874, 0.7693], ["O", 0.3227, 0.1294, 0.9623], ["O", 0.5228, 0.2839, 0.8057], ["Mg", 0.9624, 0.8835, 0.8392]]}, "structure_after_r2scan": {"lattice_angstrom": [[9.567, 5.524, 0.0], [-9.567, 5.524, 0.0], [0.0, 0.0, 46.684]], "sites_fractional": [["Ga", 0.9992, 0.4982, 0.6014], ["Ga", 0.1705, 0.8344, 0.5996], ["Ga", 0.9994, 0.9992, 0.601], ["Ga", 0.1643, 0.3328, 0.6017], ["Ga", 0.3316, 0.661, 0.6017], ["Ga", 0.3306, 0.1638, 0.604], ["Ga", 0.4998, 0.4972, 0.6005], ["Ga", 0.6668, 0.8282, 0.6011], ["Ga", 0.4997, 0.9985, 0.5994], ["Ga", 0.6662, 0.3301, 0.6], ["Ga", 0.8346, 0.6676, 0.5998], ["Ga", 0.8298, 0.164, 0.6012], ["N", 0.1667, 0.6635, 0.5874], ["N", 0.3344, 0.0012, 0.5867], ["N", 0.1662, 0.1669, 0.5884], ["N", 0.3307, 0.4964, 0.5873], ["N", 0.499, 0.8279, 0.5878], ["N", 0.4979, 0.3292, 0.5879], ["N", 0.668, 0.6648, 0.5866], ["N", 0.8316, 0.9975, 0.5875], ["N", 0.6664, 0.1637, 0.5862], ["N", 0.834, 0.4998, 0.5875], ["N", 0.0032, 0.8354, 0.5869], ["N", 0.9968, 0.3315, 0.5875], ["Ga", 0.1668, 0.6659, 0.5456], ["Ga", 0.3336, 0.0011, 0.5454], ["Ga", 0.1673, 0.1671, 0.5462], ["Ga", 0.3326, 0.4994, 0.5457], ["Ga", 0.4998, 0.8322, 0.5458], ["Ga", 0.499, 0.3321, 0.546], ["Ga", 0.6668, 0.6666, 0.5452], ["Ga", 0.8331, 0.9998, 0.5457], ["Ga", 0.667, 0.1663, 0.545], ["Ga", 0.8337, 0.5, 0.5456], ["Ga", 0.0007, 0.8342, 0.5453], ["Ga", 0.9996, 0.3331, 0.5458], ["N", 0.0, 0.5, 0.5317], ["N", 0.1667, 0.8333, 0.5317], ["N", 0.0, 0.0, 0.5317], ["N", 0.1667, 0.3333, 0.5317], ["N", 0.3333, 0.6667, 0.5317], ["N", 0.3333, 0.1667, 0.5317], ["N", 0.5, 0.5, 0.5317], ["N", 0.6667, 0.8333, 0.5317], ["N", 0.5, 0.0, 0.5317], ["N", 0.6667, 0.3333, 0.5317], ["N", 0.8333, 0.6667, 0.5317], ["N", 0.8333, 0.1667, 0.5317], ["Ga", 0.0, 0.5, 0.4897], ["Ga", 0.1667, 0.8333, 0.4897], ["Ga", 0.0, 0.0, 0.4897], ["Ga", 0.1667, 0.3333, 0.4897], ["Ga", 0.3333, 0.6667, 0.4897], ["Ga", 0.3333, 0.1667, 0.4897], ["Ga", 0.5, 0.5, 0.4897], ["Ga", 0.6667, 0.8333, 0.4897], ["Ga", 0.5, 0.0, 0.4897], ["Ga", 0.6667, 0.3333, 0.4897], ["Ga", 0.8333, 0.6667, 0.4897], ["Ga", 0.8333, 0.1667, 0.4897], ["N", 0.1667, 0.6667, 0.476], ["N", 0.3333, 1.0, 0.476], ["N", 0.1667, 0.1667, 0.476], ["N", 0.3333, 0.5, 0.476], ["N", 0.5, 0.8333, 0.476], ["N", 0.5, 0.3333, 0.476], ["N", 0.6667, 0.6667, 0.476], ["N", 0.8333, 1.0, 0.476], ["N", 0.6667, 0.1667, 0.476], ["N", 0.8333, 0.5, 0.476], ["N", 0.0, 0.8333, 0.476], ["N", 1.0, 0.3333, 0.476], ["Ga", 0.1667, 0.6667, 0.4341], ["Ga", 0.3333, 1.0, 0.4341], ["Ga", 0.1667, 0.1667, 0.4341], ["Ga", 0.3333, 0.5, 0.4341], ["Ga", 0.5, 0.8333, 0.4341], ["Ga", 0.5, 0.3333, 0.4341], ["Ga", 0.6667, 0.6667, 0.4341], ["Ga", 0.8333, 1.0, 0.4341], ["Ga", 0.6667, 0.1667, 0.4341], ["Ga", 0.8333, 0.5, 0.4341], ["Ga", 0.0, 0.8333, 0.4341], ["Ga", 1.0, 0.3333, 0.4341], ["N", 0.0, 0.5, 0.4204], ["N", 0.1667, 0.8333, 0.4204], ["N", 0.0, 0.0, 0.4204], ["N", 0.1667, 0.3333, 0.4204], ["N", 0.3333, 0.6667, 0.4204], ["N", 0.3333, 0.1667, 0.4204], ["N", 0.5, 0.5, 0.4204], ["N", 0.6667, 0.8333, 0.4204], ["N", 0.5, 0.0, 0.4204], ["N", 0.6667, 0.3333, 0.4204], ["N", 0.8333, 0.6667, 0.4204], ["N", 0.8333, 0.1667, 0.4204], ["Ga", 0.0, 0.5, 0.3785], ["Ga", 0.1667, 0.8333, 0.3785], ["Ga", 0.0, 0.0, 0.3785], ["Ga", 0.1667, 0.3333, 0.3785], ["Ga", 0.3333, 0.6667, 0.3785], ["Ga", 0.3333, 0.1667, 0.3785], ["Ga", 0.5, 0.5, 0.3785], ["Ga", 0.6667, 0.8333, 0.3785], ["Ga", 0.5, 0.0, 0.3785], ["Ga", 0.6667, 0.3333, 0.3785], ["Ga", 0.8333, 0.6667, 0.3785], ["Ga", 0.8333, 0.1667, 0.3785], ["N", 0.1667, 0.6667, 0.3648], ["N", 0.3333, 1.0, 0.3648], ["N", 0.1667, 0.1667, 0.3648], ["N", 0.3333, 0.5, 0.3648], ["N", 0.5, 0.8333, 0.3648], ["N", 0.5, 0.3333, 0.3648], ["N", 0.6667, 0.6667, 0.3648], ["N", 0.8333, 1.0, 0.3648], ["N", 0.6667, 0.1667, 0.3648], ["N", 0.8333, 0.5, 0.3648], ["N", 0.0, 0.8333, 0.3648], ["N", 1.0, 0.3333, 0.3648], ["H", 0.3333, 1.0, 0.3429], ["H", 0.1667, 0.1667, 0.3429], ["H", 0.3333, 0.5, 0.3429], ["H", 0.5, 0.8333, 0.3429], ["H", 0.6667, 0.6667, 0.3429], ["H", 0.6667, 0.1667, 0.3429], ["H", 0.8333, 0.5, 0.3429], ["H", 0.0, 0.8333, 0.3429], ["H", 1.0, 0.3333, 0.3429], ["Ga", 0.997, 0.4991, 0.0066], ["Ga", 0.1684, 0.8385, 0.0064], ["Ga", 0.9999, 0.0035, 0.9984], ["Ga", 0.1706, 0.3366, 0.9981], ["Ga", 0.3362, 0.6695, 0.9988], ["Ga", 0.3311, 0.1669, 0.9995], ["Ga", 0.5009, 0.5051, 0.9995], ["Ga", 0.6674, 0.8384, 0.9996], ["Ga", 0.5048, 0.0041, 0.9991], ["Ga", 0.6623, 0.3328, 0.9984], ["Ga", 0.8318, 0.6674, 0.999], ["Ga", 0.8352, 0.1679, 0.0007], ["N", 0.1663, 0.6682, 0.0131], ["N", 0.3371, 0.0013, 0.0144], ["N", 0.1662, 0.1683, 0.0135], ["N", 0.3331, 0.5025, 0.0134], ["N", 0.4992, 0.8364, 0.0139], ["N", 0.4982, 0.3362, 0.0133], ["N", 0.6687, 0.6718, 0.0137], ["N", 0.8344, 0.0009, 0.0142], ["N", 0.6698, 0.1721, 0.0138], ["N", 0.8302, 0.4988, 0.0139], ["N", 0.9995, 0.8353, 0.0131], ["N", 0.0035, 0.336, 0.0139], ["Ga", 0.1686, 0.667, 0.0567], ["Ga", 0.3363, 0.0024, 0.0562], ["Ga", 0.1666, 0.167, 0.0549], ["Ga", 0.3334, 0.4996, 0.055], ["Ga", 0.5006, 0.8343, 0.0552], ["Ga", 0.4997, 0.3341, 0.055], ["Ga", 0.6663, 0.6676, 0.0552], ["Ga", 0.8331, 0.9993, 0.0554], ["Ga", 0.6672, 0.1678, 0.0552], ["Ga", 0.8304, 0.4992, 0.056], ["Ga", 0.9978, 0.834, 0.0557], ["Ga", 0.0008, 0.3315, 0.0561], ["N", 0.0, 0.5, 0.0693], ["N", 0.1667, 0.8333, 0.0693], ["N", 0.0, 0.0, 0.0693], ["N", 0.1667, 0.3333, 0.0693], ["N", 0.3333, 0.6667, 0.0693], ["N", 0.3333, 0.1667, 0.0693], ["N", 0.5, 0.5, 0.0693], ["N", 0.6667, 0.8333, 0.0693], ["N", 0.5, 0.0, 0.0693], ["N", 0.6667, 0.3333, 0.0693], ["N", 0.8333, 0.6667, 0.0693], ["N", 0.8333, 0.1667, 0.0693], ["Ga", 0.0, 0.5, 0.1113], ["Ga", 0.1667, 0.8333, 0.1113], ["Ga", 0.0, 0.0, 0.1113], ["Ga", 0.1667, 0.3333, 0.1113], ["Ga", 0.3333, 0.6667, 0.1113], ["Ga", 0.3333, 0.1667, 0.1113], ["Ga", 0.5, 0.5, 0.1113], ["Ga", 0.6667, 0.8333, 0.1113], ["Ga", 0.5, 0.0, 0.1113], ["Ga", 0.6667, 0.3333, 0.1113], ["Ga", 0.8333, 0.6667, 0.1113], ["Ga", 0.8333, 0.1667, 0.1113], ["N", 0.1667, 0.6667, 0.125], ["N", 0.3333, 1.0, 0.125], ["N", 0.1667, 0.1667, 0.125], ["N", 0.3333, 0.5, 0.125], ["N", 0.5, 0.8333, 0.125], ["N", 0.5, 0.3333, 0.125], ["N", 0.6667, 0.6667, 0.125], ["N", 0.8333, 1.0, 0.125], ["N", 0.6667, 0.1667, 0.125], ["N", 0.8333, 0.5, 0.125], ["N", 0.0, 0.8333, 0.125], ["N", 1.0, 0.3333, 0.125], ["Ga", 0.1667, 0.6667, 0.1669], ["Ga", 0.3333, 1.0, 0.1669], ["Ga", 0.1667, 0.1667, 0.1669], ["Ga", 0.3333, 0.5, 0.1669], ["Ga", 0.5, 0.8333, 0.1669], ["Ga", 0.5, 0.3333, 0.1669], ["Ga", 0.6667, 0.6667, 0.1669], ["Ga", 0.8333, 1.0, 0.1669], ["Ga", 0.6667, 0.1667, 0.1669], ["Ga", 0.8333, 0.5, 0.1669], ["Ga", 0.0, 0.8333, 0.1669], ["Ga", 1.0, 0.3333, 0.1669], ["N", 0.0, 0.5, 0.1806], ["N", 0.1667, 0.8333, 0.1806], ["N", 0.0, 0.0, 0.1806], ["N", 0.1667, 0.3333, 0.1806], ["N", 0.3333, 0.6667, 0.1806], ["N", 0.3333, 0.1667, 0.1806], ["N", 0.5, 0.5, 0.1806], ["N", 0.6667, 0.8333, 0.1806], ["N", 0.5, 0.0, 0.1806], ["N", 0.6667, 0.3333, 0.1806], ["N", 0.8333, 0.6667, 0.1806], ["N", 0.8333, 0.1667, 0.1806], ["Ga", 0.0, 0.5, 0.2225], ["Ga", 0.1667, 0.8333, 0.2225], ["Ga", 0.0, 0.0, 0.2225], ["Ga", 0.1667, 0.3333, 0.2225], ["Ga", 0.3333, 0.6667, 0.2225], ["Ga", 0.3333, 0.1667, 0.2225], ["Ga", 0.5, 0.5, 0.2225], ["Ga", 0.6667, 0.8333, 0.2225], ["Ga", 0.5, 0.0, 0.2225], ["Ga", 0.6667, 0.3333, 0.2225], ["Ga", 0.8333, 0.6667, 0.2225], ["Ga", 0.8333, 0.1667, 0.2225], ["N", 0.1667, 0.6667, 0.2362], ["N", 0.3333, 1.0, 0.2362], ["N", 0.1667, 0.1667, 0.2362], ["N", 0.3333, 0.5, 0.2362], ["N", 0.5, 0.8333, 0.2362], ["N", 0.5, 0.3333, 0.2362], ["N", 0.6667, 0.6667, 0.2362], ["N", 0.8333, 1.0, 0.2362], ["N", 0.6667, 0.1667, 0.2362], ["N", 0.8333, 0.5, 0.2362], ["N", 0.0, 0.8333, 0.2362], ["N", 1.0, 0.3333, 0.2362], ["H", 0.3333, 1.0, 0.2581], ["H", 0.1667, 0.1667, 0.2581], ["H", 0.3333, 0.5, 0.2581], ["H", 0.5, 0.8333, 0.2581], ["H", 0.6667, 0.6667, 0.2581], ["H", 0.6667, 0.1667, 0.2581], ["H", 0.8333, 0.5, 0.2581], ["H", 0.0, 0.8333, 0.2581], ["H", 1.0, 0.3333, 0.2581], ["Hf", 0.4668, 0.9533, 0.8832], ["Mg", 0.8434, 0.7901, 0.7832], ["O", 0.2451, 0.0904, 0.7916], ["O", 0.505, 0.8206, 0.6819], ["Hf", 0.6931, 0.0363, 0.9351], ["Hf", 0.994, 0.1638, 0.6652], ["O", 0.0013, 0.4941, 0.87], ["O", 0.8964, 0.9784, 0.8052], ["O", 0.2946, 0.8902, 0.8122], ["Hf", 0.7899, 0.3233, 0.6714], ["O", 0.4911, 0.0837, 0.8524], ["Hf", 0.476, 0.1709, 0.9351], ["O", 0.1734, 0.0238, 0.8538], ["O", 0.9955, 0.0069, 0.9595], ["O", 0.9866, 0.0044, 0.6411], ["O", 0.12, 0.7195, 0.7576], ["O", 0.1342, 0.4895, 0.7152], ["O", 0.3401, 0.6751, 0.9602], ["Hf", 0.2101, 0.5683, 0.8737], ["O", 0.3566, 0.5353, 0.7468], ["Hf", 0.6933, 0.48, 0.7139], ["O", 0.1143, 0.2624, 0.8087], ["O", 0.1588, 0.33, 0.9593], ["O", 0.7302, 0.4127, 0.8415], ["O", 0.162, 0.143, 0.9073], ["O", 0.0157, 0.8517, 0.684], ["O", 0.2498, 0.2602, 0.7546], ["O", 0.9831, 0.1722, 0.7456], ["O", 0.4065, 0.3641, 0.8555], ["Hf", 0.8647, 0.568, 0.869], ["O", 0.6745, 0.8209, 0.6414], ["O", 0.7131, 0.0936, 0.7411], ["O", 0.0014, 0.5067, 0.6421], ["O", 0.275, 0.5799, 0.8345], ["Hf", 0.2439, 0.6559, 0.743], ["O", 0.7937, 0.3899, 0.7333], ["O", 0.2837, 0.7684, 0.8825], ["O", 0.4748, 0.3415, 0.9164], ["O", 0.5692, 0.8601, 0.9088], ["Mg", 0.4953, 0.1708, 0.661], ["O", 0.8013, 0.8939, 0.8594], ["O", 0.092, 0.4322, 0.7668], ["Hf", 0.1373, 0.8614, 0.7844], ["O", 0.0186, 0.9242, 0.762], ["O", 0.8711, 0.1274, 0.9092], ["Hf", 0.1485, 0.9637, 0.8921], ["O", 0.6868, 0.6021, 0.7961], ["O", 0.6052, 0.1187, 0.9095], ["O", 0.9664, 0.3145, 0.6842], ["O", 0.676, 0.6551, 0.6897], ["Mg", 0.8053, 0.982, 0.7317], ["Hf", 0.2341, 0.4558, 0.7967], ["Hf", 0.5522, 0.6295, 0.7687], ["O", 0.3243, 0.4833, 0.6877], ["O", 0.6476, 0.8546, 0.9606], ["Hf", 0.1554, 0.496, 0.67], ["O", 0.142, 0.3629, 0.887], ["O", 0.1833, 0.8237, 0.6389], ["O", 0.9815, 0.7804, 0.8784], ["O", 0.5032, 0.5186, 0.6384], ["Hf", 0.3259, 0.3526, 0.8918], ["O", 0.4044, 0.846, 0.7343], ["O", 0.6362, 0.3371, 0.9594], ["Hf", 0.6309, 0.7415, 0.8771], ["O", 0.5584, 0.4554, 0.7472], ["O", 0.3974, 0.5723, 0.8969], ["Mg", 0.3388, 0.0815, 0.8281], ["O", 0.3359, 0.0113, 0.9065], ["O", 0.1465, 0.1909, 0.6935], ["O", 0.3225, 0.6737, 0.7839], ["O", 0.4994, 0.9909, 0.6387], ["O", 0.5903, 0.3261, 0.6905], ["O", 0.7929, 0.155, 0.8464], ["Hf", 0.6702, 0.2136, 0.8238], ["Hf", 0.8753, 0.2929, 0.7539], ["O", 0.7847, 0.4928, 0.905], ["Hf", 0.0312, 0.167, 0.9367], ["Hf", 0.578, 0.4624, 0.827], ["Hf", 0.4929, 0.6847, 0.9375], ["O", 0.4183, 0.4481, 0.7977], ["O", 0.8234, 0.1559, 0.6411], ["Hf", 0.0739, 0.1162, 0.7786], ["O", 0.6728, 0.3081, 0.6384], ["O", 0.8, 0.2811, 0.7915], ["Hf", 0.3518, 0.847, 0.6656], ["O", 0.6626, 0.6789, 0.915], ["O", 0.3256, 0.6501, 0.6425], ["Mg", 0.6648, 0.9882, 0.6618], ["O", 0.5176, 0.5408, 0.9606], ["O", 0.9813, 0.7765, 0.8114], ["O", 0.6787, 0.6089, 0.8583], ["O", 0.1778, 0.6872, 0.6849], ["Hf", 0.8324, 0.8251, 0.6676], ["O", 0.4646, 0.1478, 0.7471], ["O", 0.3647, 0.007, 0.689], ["Hf", 0.4193, 0.8082, 0.8147], ["Hf", 0.7324, 0.9652, 0.8256], ["Mg", 0.1997, 0.0453, 0.6757], ["Hf", 0.4984, 0.6326, 0.6684], ["Hf", 0.0132, 0.688, 0.6644], ["O", 0.8526, 0.1639, 0.9621], ["Hf", 0.5251, 0.0428, 0.7231], ["O", 0.8648, 0.6984, 0.6389], ["O", 0.5358, 0.0421, 0.9607], ["O", 0.8589, 0.5274, 0.6859], ["Mg", 0.9351, 0.2646, 0.8761], ["O", 0.5355, 0.8421, 0.854], ["O", 0.1347, 0.3347, 0.6411], ["Hf", 0.6757, 0.5187, 0.9352], ["O", 0.5894, 0.0108, 0.8074], ["O", 0.5871, 0.7768, 0.8033], ["O", 0.6506, 0.1316, 0.6862], ["O", 0.3246, 0.1452, 0.6426], ["Hf", 0.198, 0.3519, 0.7235], ["O", 0.8263, 0.6378, 0.9614], ["O", 0.8317, 0.9893, 0.6883], ["O", 0.7164, 0.7885, 0.7507], ["Hf", 0.4252, 0.27, 0.7696], ["O", 0.3257, 0.1272, 0.9621], ["O", 0.5161, 0.2638, 0.8079], ["Mg", 0.9682, 0.8909, 0.8414]]}, "definitions": "The barrier for holes is the channel's valence edge less the insulator's, and that for electrons is the insulator's conduction edge less the channel's. By our own rule, the glass's valence edge passes over one filled level for every 20 anions, which in oxides usually puts it 0.2 to 0.7 eV under the highest, and with nitrogen can put it further. Its conduction edge passes over up to as many empty levels that are spread over fewer than ten atoms.", "notes_on_the_results": {"known_limit": "Against 12 measured cases on GaN and SiC, ten of this method's conduction edges were within about 0.8 eV, as often high as low. MgO's was about 3 eV too low, and that of an oxide of Al and Ti 1.5 eV too high. So a change in the barrier for electrons between insulators was no better than predicting none. "}, "run_times": ["r²SCAN and HSE06 on the channel's crystal (4 atoms): 11 s on 16 vCPUs (Intel Xeon).", "melt, quench and vibrations of the glass with PET-MAD, 6 runs (98 atoms): 1,162 to 2,651 s each on 4 vCPUs (AMD EPYC, Intel Xeon).", "r²SCAN relaxation of the glass in the DFT code, 6 runs (98 atoms): 187 to 298 s each on 16 vCPUs (AMD EPYC).", "levels of the glass in the DFT code, once with HSE06 and twice with dielectric-dependent PBE0, 6 runs (98 atoms): 358 to 426 s each on 16 vCPUs (AMD EPYC).", "melt and quench of the insulator on the channel with PET-MAD, 10 runs (289 atoms): 646 to 2,012 s each on 16 vCPUs (AMD EPYC, Intel Xeon).", "r²SCAN relaxation of the stack in the DFT code, 10 runs (379 atoms): 439 to 943 s each on 16 vCPUs (AMD EPYC, Intel Xeon)."]}